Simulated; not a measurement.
{"formula": "Rh2Pt9Zn", "space_group": "P4/mmm", "property": "altermagnetism and spin splitting", "method": {"name": "r²SCAN", "program": "dft", "known_error": "Its classing of a given order agreed with a second analysis for all 137 antiferromagnets in our tests, so it is as sure as the calculated order and structure."}, "notes": ["In the calculated order, spins are opposed in all of the Rh–Rh pairs at 3.83 Å and in none at 3.89 Å. The real crystal's pattern can be another.", "The values leave out spin–orbit coupling."], "caution": "The crystal's structure or ground state is in some doubt; see the notes after the results.", "structure": {"cell": {"a": 3.893, "c": 11.77}, "sites": [["Rh", "2g", 0, 0, 0.3373], ["Pt", "1c", 0.5, 0.5, 0], ["Pt", "2e", 0, 0.5, 0.5], ["Pt", "2h", 0.5, 0.5, 0.3298], ["Pt", "4i", 0, 0.5, 0.1648], ["Zn", "1a", 0, 0, 0]], "relaxed_in": "r²SCAN", "starting_structure": "a calculated one from the Alexandria database"}, "values": {"is_altermagnet": false, "largest_spin_moment_within_a_sphere_μB": 0.54}, "ground_state": {"method": "r²SCAN", "program": "dft", "energy_above_hull_meV_per_atom": 11, "magnetic_order": "antiferromagnetic", "kind_of_order_is_decided_in_this_method": false}, "notes_on_the_results": {"notes": ["It isn't an altermagnet, since an inversion takes one spin's atoms to the other's, which makes the two spins' bands the same at every k-point. None of the orders that were searched is one.", "The remaining notes are on the crystal's structure and ground state.", "The magnetic order is undecided, since the lowest states are too close to rank with confidence. DFT often gives a metal weak moments that the real one lacks, so this one's may not be real.", "The moments vanish in a run with spin–orbit coupling, so the magnetic order that is given may exist only without it."]}}